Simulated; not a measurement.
{"formula": "Ba6Au2In", "space_group": "Immm", "property": "magnetic ground state among collinear orders", "method": {"name": "r²SCAN", "program": "dft", "known_error": "On metals with no moment on V to Ni or in an f shell in our tests, it told rightly whether a magnet has a net moment or is an antiferromagnet in 4 of 7, gave moments to 7 of 18 that have no magnetic order, and made weak magnets' moments several times too large. Its competing phases and elements may have used any of our builds. Put on one zero, their energies agreed within 0.13 meV per atom in nine of ten, but about one magnetic run in fifty ended in another state."}, "notes": ["The moments are spins alone, and a site's is that within a sphere whose radius is about 0.4 of its atom's shortest bond.", "A label such as Ba1 counts that element's sites, in the structure's order.", "The values with spin–orbit coupling rest on a further run, with no atom moved and the spins started along c. All the others leave it out.", "r²SCAN can give a metal moments that are too large, or that the real one lacks, and can choose the wrong order."], "caution": "Some of these results are doubtful; see the notes after them.", "structure": {"cell": {"a": 10.892, "b": 11.716, "c": 12.04}, "sites": [["Ba", "8l", 0, 0.3168, 0.2416], ["Ba", "8m", 0.1858, 0, 0.1597], ["Ba", "8n", 0.283, 0.3278, 0], ["Au", "4g", 0, 0.1767, 0], ["Au", "4i", 0, 0, 0.3773], ["In", "2b", 0, 0.5, 0.5], ["In", "2d", 0.5, 0, 0.5]], "relaxed_in": "r²SCAN", "starting_structure": "a calculated one from the Alexandria database"}, "values": {"magnetic_order": "ferromagnetic", "kind_of_order_is_decided_in_this_method": true, "net_moment_μB_per_formula_unit": 0.31, "magnetisation_T": 0.009, "site_moments_μB": {"Ba1": 0.04, "Au1": -0.05, "In1": 0.08, "In2": 0.18}, "spin_polarisation_at_fermi_level_percent": -6, "with_spin_orbit": {"sizes_of_spin_moments_μB": {"In": {"from": 0.08, "to": 0.18}}, "net_spin_moment_μB_per_formula_unit": 0.42}, "without_it_on_the_same_k_points": {"sizes_of_spin_moments_μB": {"In": {"from": 0.08, "to": 0.19}}, "net_spin_moment_μB_per_formula_unit": 0.32}, "list_of_orders": [{"order": "parallel spins", "energy_meV_per_magnetic_atom": 0}, {"order": "parallel spins on In2 with the smaller In2 opposed (0.2 μB on only half of the In)", "energy_meV_per_magnetic_atom": 34}, {"order": "no moments", "energy_meV_per_magnetic_atom": 86}]}, "ground_state": {"method": "r²SCAN", "program": "dft", "energy_above_hull_meV_per_atom": 15}, "notes_on_the_results": {"notes": ["By their coarse meshes of k-points, the list's energies can be several meV off.", "The polarisation is averaged over about 0.1 eV, and is negative since it favours the minority spin.", "This is the lowest state found from four collinear starts. The list's distances and energies, per magnetic atom, are from rougher runs with fewer k-points, on the structure relaxed from parallel spins. With the two compared states relaxed and with the full k-points, the best other state lies 53 meV per magnetic atom higher. Most of the moment lies outside the spheres of the atoms that count as magnetic, so these energies aren't couplings between those atoms' spins. The atoms that count as magnetic here are half of the In."]}}